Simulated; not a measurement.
{"formula": "Ce2Pt2Pb", "space_group": "P4/mbm", "property": "plasma frequency and Fermi velocity", "method": {"name": "r²SCAN", "program": "The DFT code and BoltzTraP2 26.3.1", "known_error": "In our tests on 28 metals, its plasma frequencies missed the measured ones by 13% in the median and were mostly too high, most of all in the magnets Fe and FeSn, at 1.7 and 2.6 times the measured."}, "notes": ["BoltzTraP2 interpolated the bands from 1014 irreducible k-points. The sums over the Fermi surface are at 300 K, without spin–orbit coupling, averaged over magnetic domains. The plasma frequency is Drude's, unscreened. All electrons are taken to have one mean free path λ, which isn't calculated. Correlations that make electrons heavier are left out.", "These are the figures of the magnetic order that is given, and can change much with that order.", "Where Ce's 4f states lie at the Fermi level, their correlation can make the real velocity and plasma frequency far lower.", "The remaining notes are on the crystal's structure and ground state.", "r²SCAN leaves the 4f electron of trivalent Ce at the Fermi level, which can make an insulator a metal. A partly filled 4f shell has several states in r²SCAN, and a calculation can end in one that is up to 0.1 eV per atom above the lowest.", "r²SCAN can give a metal moments that are too large, or that the real one lacks, and can choose the wrong order."], "caution": "The crystal's structure or ground state is in some doubt; see the notes after the results.", "values": {"plasma_frequency_eV": 2.7, "rms_fermi_velocity_1e5_m_per_s": 2.85, "resistivity_times_mean_free_path_1e-16_ohm_m2": 21.9, "lowest_plasma_frequency_eV": 2.56, "highest_plasma_frequency_eV": 2.94, "resistivity_times_mean_free_path_along_best_axis_1e-16_ohm_m2": 18.5, "resistivity_times_mean_free_path_along_worst_axis_1e-16_ohm_m2": 24.2}, "structure": {"cell": {"a": 7.98, "c": 3.783}, "sites": [["Ce", "4g", 0.1752, 0.6752, 0], ["Pt", "4h", 0.3741, 0.8741, 0.5], ["Pb", "2b", 0, 0, 0.5]], "relaxed_in": "r²SCAN", "starting_structure": "a calculated one from the Alexandria database"}, "ground_state": {"method": "r²SCAN", "program": "dft", "energy_above_hull_meV_per_atom": 0, "magnetic_order": "antiferromagnetic", "kind_of_order_is_decided_in_this_method": false}, "notes_on_the_results": {"notes": ["The plasma frequency is 2.56 eV in the ab plane and 2.94 along c, with a root mean square of 2.70. On their own k-mesh, these sums have 0.82 states per eV and atom at the Fermi level.", "The resistivity times λ is 24.2 × 10⁻¹⁶ Ω m² in the ab plane and 18.5 along c, with a harmonic mean of 21.9.", "The remaining notes are on the crystal's structure and ground state.", "The magnetic order is undecided, since the lowest states are too close to rank with confidence.", "In its magnetic order, a distortion shifts atoms by up to 0.01 Å, which is averaged out in the structure that is given."]}, "run_times": {"this_property": ["r²SCAN single point with band energies, 8 runs (10 atoms, 400 k-points, spin-polarised): from 3.0 min (bands at 63 k-points) to 13 min (bands at 320 k-points) on 16 vCPUs, summing to 61 min.", "BoltzTraP2, band interpolation and Boltzmann transport, 4 runs (10 atoms): from 4 s (20 bands, 160 irreducible k-points) to 12 s (20 bands, 1,014 irreducible k-points) on 4 vCPUs (AMD EPYC), summing to 29 s.", "Together these used 16 vCPU-hours."]}}